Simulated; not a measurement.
{"formula": "BaLa2F8", "space_group": "C2/m", "property": "spin–orbit splittings at the band edges", "method": {"name": "r²SCAN with spin–orbit coupling", "program": "dft", "known_error": "In our tests on 11 semiconductors with no atom heavier than tellurium, r²SCAN's split-off energies were typically 5% under the measured ones (in Carrier and Wei, arXiv:cond-mat/0403409), while its gaps are usually too narrow, and its spin splittings have had only one test against measurement (Sakano et al., arXiv:1205.3005)."}, "notes": ["The bands, and so the gap, were made self-consistent with spin–orbit coupling, with no atom moved.", "The crystal has an inversion, which with time reversal keeps every level twofold, so no band's spins are split.", "Coordinates of k are in the reciprocal axes of the conventional cell.", "The remaining notes are on the crystal's structure and ground state.", "The gap of a halide in r²SCAN is typically 25 to 35% too narrow, by our tests."], "caution": "Some of these results are doubtful; see the notes after them.", "values": {"r²SCAN_gap_without_the_coupling_eV": 7.1, "r²SCAN_gap_with_the_coupling_eV": 7.05, "valence_top_at": "Γ", "conduction_bottom_at": "near k = (0.33, 0, −0.33)", "valence_spin_splitting_meV": 0, "valence_spin_splitting_coefficient_α_eV_Å": 0, "conduction_spin_splitting_meV": 0, "conduction_spin_splitting_coefficient_α_eV_Å": 0}, "structure": {"cell": {"a": 14.483, "b": 4.06, "c": 6.105, "beta": 113.77}, "sites": [["Ba", "2a", 0, 0, 0], ["La", "4i", 0.327, 0, 0.3266], ["F", "4i", 0.1033, 0, 0.469], ["F", "4i", 0.1795, 0, 0.9505], ["F", "4i", 0.301, 0, 0.6916], ["F", "4i", 0.4722, 0, 0.2429]], "relaxed_in": "r²SCAN", "starting_structure": "a calculated one from the Alexandria database"}, "ground_state": {"method": "r²SCAN", "program": "dft", "energy_above_hull_meV_per_atom": 24, "magnetic_order": "none"}, "notes_on_the_results": {"notes": ["Without the coupling, the valence edge at Γ has three levels within 214 meV. With it, the second pair of levels there lies 117 meV lower than the first, and the third 248 meV lower. The closest fit to one threefold level has a split-off energy of 125 meV. That doesn't count as a value, since without the coupling another level lies only 193 meV beyond them, and may be among those pairs.", "Without the coupling, the conduction edge isn't a threefold level that lies clear of the other bands, so it gets no split-off energy."]}, "run_times": {"this_property": ["r²SCAN+SOC single point with band energies (11 atoms, 60 k-points, with a search for the band edges over many further k-points): 12 s on 16 vCPUs (AMD EPYC)."]}}